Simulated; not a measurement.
{"material": "amorphous SiO₂/largely crystalline HfO₂ with an oxide layer of 75% Pb and 25% Ta", "family": "dipole layers between amorphous silica and largely crystalline hafnia", "design": {"dopant": "Pb", "codopant": "Ta", "share": 25}, "added_cations_1e14_per_cm2": {"Pb": 5.44, "Ta": 1.81}, "method": "Learned potentials made this structure. NEP89 quenched the two films, and PET-MAD relaxed them, and then, with every mass set to 25 u, melted the middle of the stack at 5000 K, held it at 3200 K for 4.5 ps, cooled it to 1400 K in 9 ps and then to 100 K, and relaxed it. r²SCAN at 500 eV (PAW, Γ point, dipole correction) then relaxed it for up to 12 steps, towards 0.12 eV/Å. Atoms tagged 0 stayed where the potentials put them, and those tagged 2 moved as one body. The undoped stacks' and crystalline oxides' values were calculated beforehand in the DFT code, with the same PAW files. A threshold shift is the vacuum step of a blank, which is the same stack with a layer of HfO₂, less this stack's.", "check_against_measurements": "This method missed its check: for six elements, differences between mean shifts were 0.32 V off, where 0.25 was allowed and predicting no change gives 0.44. That supports a large change's direction, and not its size. The other quantities are unchecked. No measured shift was compared for Pb.", "limits": "There is no silicon channel, gate metal or fixed charge, and the layer was put at the interface by hand. The potentials have no explicit long-range electrostatics. PET-MAD's energies favour large dipoles more than r²SCAN's do, so it probably exaggerates differences between layers. The slab's free faces can set its gap. The melt's height is fixed by an assumed volume for each oxide, which the added thickness mostly repeats.", "note": "This is one small glass. Its step scatters from glass to glass by 0.6 to 1.2 V, depending on the layer, so only the mean of many is a prediction. A state's shares are as the DFT code divides it among the atoms, and another division would give other shares.", "zero_of_the_shifts": "The blank only adds HfO₂ to HfO₂, which should shift nothing, yet its vacuum step lies 0.26 ± 0.05 V from that of the stack with no layer, for an unknown cause. So the zero of these shifts is unsure by about that much, and those from the blank were mostly more negative than the measured ones.", "threshold_shift_of_all_cells_V": {"mean": -0.718, "standard_error": 0.073, "cells": 128, "mean_from_the_stack_with_no_layer": -0.453}, "r2SCAN": {"vacuum_step_hafnia_less_silica_eV": -0.61, "slab_gap_eV": 3.673, "highest_filled_state_shares": {"O": 0.82, "Si": 0.01, "Hf": 0.03, "Pb": 0.13, "Ta": 0.01}, "lowest_empty_state_shares": {"O": 0.4, "Si": 0.03, "Hf": 0.01, "Pb": 0.55, "Ta": 0.02}, "threshold_shift_V": -0.186, "largest_force_left_eV_per_angstrom": 0.716, "dopants": {"Pb": {"effective_coordination_number": 3.1, "oxygen_bond_angstrom": 2.288, "share_of_its_oxygens_on_Si": 0.58, "share_of_its_oxygens_on_Hf": 0.47}, "Ta": {"effective_coordination_number": 5.67, "oxygen_bond_angstrom": 1.989, "share_of_its_oxygens_on_Si": 0.08, "share_of_its_oxygens_on_Hf": 0.92}}, "Si_O_Si_bridges": 43, "oxygens_on_one_Si": 10, "O_O_bonds": 0}, "structure_from_the_learned_potentials": {"cell_angstrom": [10.5, 10.5, 30.0], "elements": "O Si O O Si O O O Si O O O Si Si O O Si O O Si Si Si O O O O O O O Si Si O O Si O Si Si O Si O O O O O O O Si O O Si O Si O Si O Si O O O Si O O O Si O O Si Si O O O O O O Hf O O Hf O Hf O Hf O O Hf O O O O O O Hf O O Hf Hf O O Hf O Hf O O O O O O Hf Hf Hf O Hf O Hf Hf O Hf O O O O Hf O O O Hf Hf O O Hf O O O Hf O O Hf O O O Hf O O O O Pb O O O O O Pb Pb O Ta Pb Pb O O O O Ta Pb", "tags": "1110100111100111100000000110110111001101000010001111101001101001000010112221222212112121221121211111221121111122211211221122122112221211122212211111111111111111111", "positions_angstrom": [[8.185, 5.987, 12.461], [0.281, 7.771, 14.284], [5.953, 6.121, 9.377], [5.727, 4.44, 7.523], [4.857, 8.433, 11.74], [9.86, 3.636, 6.124], [4.069, 10.345, 7.862], [0.193, 8.226, 12.73], [1.951, 0.826, 11.055], [6.813, 3.766, 9.863], [5.846, 7.222, 12.317], [3.89, 1.062, 5.52], [5.192, 7.603, 6.308], [5.838, 0.874, 11.26], [0.935, 4.782, 10.236], [3.184, 5.84, 9.409], [1.544, 6.066, 9.523], [2.062, 2.992, 5.872], [9.553, 6.292, 6.282], [6.739, 4.906, 8.681], [4.602, 10.347, 6.317], [10.162, 10.208, 6.75], [0.714, 2.523, 8.06], [4.682, 3.587, 5.436], [3.867, 2.398, 7.778], [7.947, 8.549, 13.212], [2.291, 1.462, 12.509], [0.279, 1.008, 5.952], [8.876, 2.212, 9.319], [8.545, 8.651, 9.593], [3.622, 2.554, 6.159], [9.718, 9.301, 10.525], [4.871, 1.607, 12.338], [7.49, 7.423, 12.209], [6.201, 0.14, 6.484], [4.479, 6.776, 9.151], [8.123, 4.42, 12.891], [0.58, 1.581, 10.535], [4.22, 1.172, 8.804], [3.746, 1.119, 14.825], [7.399, 4.626, 5.548], [4.439, 8.884, 5.61], [8.222, 4.952, 7.995], [5.248, 6.187, 5.513], [5.546, 1.248, 9.686], [1.017, 6.368, 7.989], [5.783, 4.693, 5.931], [9.318, 7.638, 8.617], [6.612, 3.975, 13.116], [0.544, 8.629, 11.217], [3.734, 8.643, 12.838], [3.633, 1.905, 13.407], [1.736, 7.296, 14.684], [8.778, 4.847, 6.448], [5.759, 9.796, 11.509], [7.301, 9.563, 6.987], [8.658, 9.953, 6.208], [1.172, 7.391, 10.401], [9.774, 6.553, 14.66], [10.303, 7.266, 7.373], [7.318, 1.536, 11.376], [10.142, 0.188, 8.304], [4.367, 7.405, 7.678], [7.937, 2.763, 10.498], [7.586, 9.566, 8.59], [0.325, 8.695, 6.719], [10.347, 1.604, 9.071], [0.586, 2.57, 6.444], [8.81, 3.668, 11.523], [6.732, 8.081, 6.585], [7.664, 7.815, 10.634], [4.378, 7.962, 10.26], [8.749, 9.487, 22.55], [5.25, 6.764, 22.749], [1.75, 8.238, 24.135], [6.262, 8.349, 19.945], [3.492, 1.842, 24.559], [10.496, 0.402, 23.029], [5.243, 4.235, 22.553], [10.496, 5.651, 23.036], [5.308, 1.615, 17.146], [5.252, 8.238, 24.14], [2.515, 9.544, 16.308], [0.649, 2.837, 20.406], [6.998, 0.4, 23.036], [8.247, 7.134, 18.445], [6.995, 1.84, 24.564], [4.652, 9.856, 18.454], [10.5, 9.533, 24.502], [1.748, 6.764, 22.747], [1.596, 6.806, 19.935], [9.286, 3.378, 20.647], [1.746, 1.514, 22.743], [7.357, 10.218, 18.345], [8.744, 2.987, 24.14], [8.874, 6.992, 16.369], [5.269, 9.488, 16.107], [7.425, 8.261, 16.145], [7.177, 1.765, 18.008], [3.53, 5.478, 20.886], [1.744, 2.986, 24.136], [7.003, 9.534, 24.512], [0.15, 7.323, 17.463], [6.295, 3.524, 18.611], [3.499, 7.094, 24.559], [2.686, 1.376, 17.806], [3.366, 0.472, 20.877], [7.13, 5.327, 18.584], [6.256, 8.631, 17.818], [1.685, 8.632, 20.617], [10.496, 1.839, 24.56], [3.497, 5.651, 23.034], [8.748, 6.764, 22.748], [0.742, 9.229, 17.217], [1.932, 1.274, 19.718], [8.746, 1.517, 22.747], [10.14, 6.493, 19.297], [3.746, 8.293, 20.741], [3.502, 9.536, 24.51], [0.001, 7.092, 24.563], [8.561, 1.829, 19.632], [8.937, 10.145, 19.938], [5.255, 9.485, 22.554], [5.248, 1.513, 22.75], [6.747, 5.673, 20.69], [8.75, 8.238, 24.137], [6.997, 5.649, 23.037], [10.029, 8.306, 20.231], [3.007, 3.098, 19.787], [3.497, 0.4, 23.033], [6.987, 4.282, 24.514], [1.754, 9.485, 22.549], [8.007, 5.229, 16.655], [5.244, 2.988, 24.138], [6.96, 0.223, 20.927], [1.812, 9.692, 18.988], [5.145, 9.922, 20.436], [8.738, 4.237, 22.556], [7.001, 7.09, 24.564], [1.744, 4.235, 22.553], [5.062, 6.74, 20.361], [10.489, 4.282, 24.51], [3.492, 4.285, 24.511], [9.909, 10.297, 18.15], [10.204, 8.968, 15.348], [4.003, 3.433, 17.717], [3.062, 1.131, 9.944], [9.205, 3.912, 13.949], [5.441, 6.545, 18.343], [3.542, 3.498, 13.571], [10.492, 5.244, 20.996], [7.914, 10.007, 14.763], [3.821, 7.676, 14.807], [8.24, 2.135, 16.51], [3.963, 0.27, 16.608], [0.698, 3.866, 12.193], [4.843, 4.562, 12.083], [1.675, 9.774, 11.183], [8.95, 4.634, 19.178], [1.143, 4.841, 18.61], [0.187, 0.297, 20.843], [1.847, 4.6, 20.276], [9.698, 3.678, 16.083]]}, "structure_after_r2SCAN": {"cell_angstrom": [10.5, 10.5, 30.0], "elements": "O Si O O Si O O O Si O O O Si Si O O Si O O Si Si Si O O O O O O O Si Si O O Si O Si Si O Si O O O O O O O Si O O Si O Si O Si O Si O O O Si O O O Si O O Si Si O O O O O O Hf O O Hf O Hf O Hf O O Hf O O O O O O Hf O O Hf Hf O O Hf O Hf O O O O O O Hf Hf Hf O Hf O Hf Hf O Hf O O O O Hf O O O Hf Hf O O Hf O O O Hf O O Hf O O O Hf O O O O Pb O O O O O Pb Pb O Ta Pb Pb O O O O Ta Pb", "tags": "1110100111100111100000000110110111001101000010001111101001101001000010112221222212112121221121211111221121111122211211221122122112221211122212211111111111111111111", "positions_angstrom": [[8.188, 6.046, 12.342], [0.377, 8.181, 14.32], [5.97, 6.139, 9.364], [5.727, 4.44, 7.523], [4.861, 8.495, 11.713], [9.86, 3.636, 6.124], [4.069, 10.345, 7.862], [0.395, 8.466, 12.723], [1.968, 0.835, 10.994], [6.82, 3.781, 9.873], [5.873, 7.328, 12.327], [3.89, 1.062, 5.52], [5.192, 7.603, 6.308], [5.855, 0.935, 11.181], [0.943, 4.733, 10.189], [3.192, 5.843, 9.418], [1.544, 6.035, 9.515], [2.062, 2.992, 5.872], [9.553, 6.292, 6.282], [6.739, 4.906, 8.681], [4.602, 10.347, 6.317], [10.162, 10.208, 6.75], [0.714, 2.523, 8.06], [4.682, 3.587, 5.436], [3.867, 2.398, 7.778], [7.985, 8.508, 13.355], [2.296, 1.432, 12.456], [0.279, 1.008, 5.952], [8.882, 2.233, 9.29], [8.582, 8.687, 9.586], [3.622, 2.554, 6.159], [9.778, 9.313, 10.507], [4.877, 1.801, 12.13], [7.512, 7.505, 12.228], [6.201, 0.14, 6.484], [4.479, 6.776, 9.151], [8.222, 4.502, 12.854], [0.566, 1.549, 10.526], [4.22, 1.172, 8.804], [3.889, 1.395, 14.62], [7.399, 4.626, 5.548], [4.439, 8.884, 5.61], [8.222, 4.952, 7.995], [5.248, 6.187, 5.513], [5.6, 1.216, 9.591], [1.017, 6.368, 7.989], [5.783, 4.693, 5.931], [9.318, 7.638, 8.617], [6.743, 3.996, 13.197], [0.642, 8.668, 11.152], [3.706, 8.696, 12.767], [3.636, 2.06, 13.2], [1.801, 8.01, 14.963], [8.778, 4.847, 6.448], [5.752, 9.877, 11.534], [7.301, 9.563, 6.987], [8.658, 9.953, 6.208], [1.158, 7.329, 10.424], [9.931, 6.907, 14.659], [10.303, 7.266, 7.373], [7.348, 1.55, 11.334], [10.142, 0.188, 8.304], [4.367, 7.405, 7.678], [7.974, 2.794, 10.485], [7.586, 9.566, 8.59], [0.325, 8.695, 6.719], [10.347, 1.604, 9.071], [0.586, 2.57, 6.444], [8.843, 3.677, 11.509], [6.732, 8.081, 6.585], [7.662, 7.956, 10.671], [4.423, 7.987, 10.236], [8.559, 10.178, 22.279], [5.06, 7.456, 22.478], [1.56, 8.93, 23.864], [6.076, 8.974, 19.748], [3.302, 2.534, 24.288], [10.306, 1.093, 22.758], [5.053, 4.926, 22.282], [10.306, 6.342, 22.765], [5.139, 2.116, 16.772], [5.062, 8.929, 23.868], [1.99, 10.679, 16.004], [0.398, 3.541, 20.115], [6.808, 1.092, 22.765], [7.895, 7.824, 18.054], [6.805, 2.531, 24.293], [4.524, 10.504, 18.241], [10.31, 10.225, 24.231], [1.558, 7.455, 22.476], [1.335, 7.495, 19.658], [9.041, 4.08, 20.354], [1.556, 2.206, 22.472], [7.188, 10.82, 18.141], [8.554, 3.678, 23.869], [8.666, 7.667, 16.004], [4.689, 9.549, 16.037], [7.267, 9.083, 15.877], [6.963, 2.325, 17.666], [3.304, 6.18, 20.616], [1.554, 3.677, 23.865], [6.813, 10.225, 24.241], [-0.162, 7.996, 17.236], [6.098, 4.126, 18.219], [3.309, 7.786, 24.288], [2.658, 2.02, 17.692], [3.193, 1.143, 20.622], [6.9, 5.94, 18.221], [6.132, 9.191, 17.606], [1.535, 9.29, 20.372], [10.306, 2.531, 24.289], [3.307, 6.342, 22.763], [8.558, 7.456, 22.477], [0.503, 9.929, 17.063], [1.747, 1.972, 19.517], [8.556, 2.208, 22.476], [9.873, 7.222, 19.036], [3.552, 8.951, 20.48], [3.312, 10.228, 24.239], [-0.189, 7.783, 24.292], [8.31, 2.543, 19.344], [8.726, 10.874, 19.707], [5.065, 10.176, 22.283], [5.058, 2.204, 22.479], [6.565, 6.289, 20.386], [8.56, 8.929, 23.866], [6.807, 6.341, 22.766], [9.77, 9.032, 19.907], [2.775, 3.808, 19.548], [3.307, 1.092, 22.762], [6.797, 4.974, 24.242], [1.564, 10.177, 22.278], [7.795, 5.887, 16.308], [5.054, 3.68, 23.867], [6.781, 0.904, 20.672], [1.644, 10.336, 18.74], [4.974, 10.572, 20.194], [8.548, 4.928, 22.284], [6.811, 7.782, 24.293], [1.554, 4.926, 22.282], [4.89, 7.368, 20.114], [10.299, 4.974, 24.239], [3.302, 4.977, 24.24], [9.734, 11.082, 17.901], [10.026, 9.419, 15.111], [3.826, 3.988, 17.414], [3.09, 1.253, 9.938], [9.433, 4.193, 13.854], [5.208, 7.164, 18.096], [3.425, 3.651, 13.23], [10.266, 5.928, 20.718], [8.092, 10.46, 14.32], [3.89, 7.762, 14.75], [8.11, 2.735, 16.245], [3.746, 0.711, 16.47], [0.825, 3.867, 12.193], [5.055, 4.681, 12.055], [1.8, 9.765, 10.911], [8.72, 5.352, 18.879], [0.927, 5.523, 18.316], [0.007, 0.997, 20.589], [1.614, 5.307, 19.984], [9.62, 4.299, 16.071]]}, "run_times": ["melt and quench of 2 cells with the learned potential PET-MAD, 64 runs (163 atoms): 2,686 to 6,185 s each on 4 vCPUs (AMD EPYC).", "r²SCAN relaxation, 128 runs (163 atoms): 104 to 767 s each on 16 vCPUs (AMD EPYC, Intel Xeon).", "HSE06 single point, 4 runs (163 atoms): 394 to 766 s each on 16 vCPUs (AMD EPYC, Intel Xeon)."]}